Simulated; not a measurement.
{"formula": "CaMg2FeH8", "space_group": "P-3m1", "property": "Bader charges", "method": {"name": "r²SCAN, with Bader's analysis of the density", "program": "our DFT code", "known_error": "In our tests on over 100 crystals, our DFT code's and VASP's mean charges of an element differed by 0.01 e in the median, and by about 0.3 e at most, in perchlorates, where our DFT code's match a calculation with all the electrons."}, "notes": ["Sites are numbered by element in the order of the structure's list, and are given only where an element's atoms differ by 0.05 e or more.", "A Bader charge is not an oxidation state: in a salt it's usually smaller, and in an alloy it also counts how the atoms share the space.", "Our own script averages the atoms' charges, and gives any maximum of the density on a bond between two like atoms of a non-metal or metalloid to those atoms.", "The remaining notes are on the crystal's structure and ground state.", "The gap in r²SCAN is typically 20 to 30% too narrow, by our tests."], "structure": {"cell": {"a": 4.429, "c": 6.167}, "sites": [["Ca", "1a", 0, 0, 0], ["Mg", "2d", "1/3", "2/3", 0.3695], ["Fe", "1b", 0, 0, 0.5], ["H", "2d", "1/3", "2/3", 0.0646], ["H", "6i", 0.1618, 0.8382, 0.6517]], "relaxed_in": "r²SCAN", "starting_structure": "a calculated one, made by putting other elements into a structure from the Materials Project or the Crystallography Open Database and relaxing it with the learned potential PET-OMat"}, "values": {"mean_charges_e": {"Ca": 1.54, "Mg": 1.68, "Fe": 0.09, "H": -0.62}, "charges_of_unlike_sites_e": {"H1": -0.78, "H2": -0.57}, "mean_basin_volumes_Å3": {"Ca": 13.6, "Mg": 5.4, "Fe": 11.3, "H": 8.7}}, "ground_state": {"method": "r²SCAN", "program": "our DFT code", "energy_above_hull_meV_per_atom": 6, "magnetic_order": "none"}, "run_times": {"this_property": ["Our DFT code, r²SCAN single point with Bader charges (12 atoms, 450 k-points): 15 s on 4 vCPUs (Intel Xeon)."]}}